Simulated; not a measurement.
{"formula": "CoPt3O6", "space_group": "Cmmm", "property": "Bader charges", "method": {"name": "r²SCAN+U (U = 2.3 eV on Co), with Bader's analysis of the density", "program": "our DFT code", "known_error": "In our tests on over 100 crystals, our DFT code's and VASP's mean charges of an element differed by 0.01 e in the median, and by about 0.3 e at most, in perchlorates, where our DFT code's match a calculation with all the electrons."}, "notes": ["Sites are numbered by element in the order of the structure's list, and are given only where an element's atoms differ by 0.05 e or more.", "A Bader charge is not an oxidation state: in a salt it's usually smaller, and in an alloy it also counts how the atoms share the space.", "Our own script averages the atoms' charges, and gives any maximum of the density on a bond between two like atoms of a non-metal or metalloid to those atoms.", "The values leave out spin–orbit coupling.", "The remaining notes are on the crystal's structure and ground state.", "In our tests on oxides, the gap in r²SCAN with a U missed measured ones by 0.5 eV on average, and was about as often too wide as too narrow.", "r²SCAN+U can choose the wrong magnetic order, or give one to a crystal that really has none."], "structure": {"cell": {"a": 7.067, "b": 9.928, "c": 3.187}, "sites": [["Co", "2a", 0, 0, 0], ["Pt", "2b", 0.5, 0, 0], ["Pt", "4f", 0.25, 0.25, 0.5], ["O", "4j", 0, 0.1482, 0.5], ["O", "8p", 0.2133, 0.3725, 0]], "relaxed_in": "r²SCAN+U (U = 2.3 eV on Co)", "starting_structure": "a calculated one from the Materials Project"}, "values": {"mean_charges_e": {"Co": 1.43, "Pt": 1.39, "O": -0.93}, "charges_of_unlike_sites_e": {"Pt1": 1.01, "Pt2": 1.59, "O1": -1.0, "O2": -0.9}, "mean_basin_volumes_Å3": {"Co": 9.8, "Pt": 14.3, "O": 9.8}}, "ground_state": {"method": "r²SCAN+U", "program": "our DFT code", "energy_above_hull_meV_per_atom": 0, "magnetic_order": "antiferromagnetic"}, "run_times": {"this_property": ["Our DFT code, r²SCAN+U single point with Bader charges (20 atoms, 180 k-points, spin-polarised): 22 s on 16 vCPUs (AMD EPYC)."]}}